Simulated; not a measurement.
{"fragment": "SiHI2", "formula": "SiHI2", "face": "Mo₅Si₃(110)", "about": "Part of a network of reactions for the thermal atomic layer deposition of Mo5Si3 on itself. The slab was cut from the crystal at rev-vdW-DF2's lattice (a = 9.661, c = 4.905 Å), and is 6.8 Å thick, with its lowest 39% of atoms held and Si outermost. In rev-vdW-DF2 it had the lowest surface energy of 18 endings of 3 low-index faces that aren't polar, each in its smallest cell, at chemical potentials midway between those of the film's equilibria with its two neighbouring solids. In rev-vdW-DF2's tests of this slab with Cl, CO and an adatom, a finer k-mesh than the energies' moved an energy of adsorption by up to 0.01 eV (0.7%), a wider cell (where the site was the same) by 0.010 eV (0.5%), and more held layers by 0.11 eV (5.8%), where the percentages are of those energies' mean size.", "method": "Plane-wave PAW DFT. rev-vdW-DF2 made the structures and vibrations, from starts that learned potentials proposed, and r²SCAN+rVV10, optB88-vdW and RPBE are single points on those structures. optB88-vdW is close kin to rev-vdW-DF2, so their agreement shows little, and RPBE has no dispersion, so it binds large fragments too weakly. A star marks what is adsorbed. Each fragment is alone in its cell on a clean face, where a film that grows is crowded and rough. Energies are electronic, with no zero-point energy unless they say so. The slab is Mo30Si24, with its lowest 21 atoms held, in a cell of 1.01 nm² by 22.5 Å, with a dipole correction. Its k-mesh is 2×2 shifted for structures and 3×3 for energies, which are extrapolated from a Gaussian smearing of 0.2 eV. Each energy had a search for lower electronic states. rev-vdW-DF2's also tested for a magnet, and the other methods have spin only where it found one. Free molecules and solids were relaxed in rev-vdW-DF2 too, in cells and meshes of their own, and each method has one cutoff for them and the slab. Atoms count as bonded within 1.22 times the sum of their covalent radii plus 0.1 Å, and hollows of different stacking aren't told apart. Wavenumbers are with the slab held still, so by the reduced mass the stretch of a bond to one of its atoms is too low, by up to about half where that atom is much the lighter.", "search": "The learned potential PET-MAD relaxed 112 starts, which were made by docking it at random sites. It then tried 64 changes to the lowest. Another learned potential relaxed 144 more starts. DFT relaxed 2 of the proposed structures.", "known_errors": ["Against 9 binding energies of H, O and small molecules on Ru, Rh and Ir, derived from measurements, the mean absolute error was 0.33 eV (29% of the mean size) in rev-vdW-DF2, 0.49 (43%) in r²SCAN+rVV10, 0.33 (29%) in optB88-vdW and 0.29 (25%) in RPBE. In rev-vdW-DF2, all of them were too strong. RPBE's error is mostly that of NH₃ and two alkanes, which it binds too weakly or not at all. In rev-vdW-DF2, 7 differences between them of over 0.2 eV (0.61 on average) were 25% off, and 100% had the right sign. So rev-vdW-DF2 missed our pass mark (0.2 eV and 25%, with differences under 50% off and 85% right in sign). Trends between faces are barely tested. No measured case had a halogen, a precursor or a large ligand, or was on Mo or a compound.", "A random 75 early fragments were searched again, about three times as hard and from another seed. In rev-vdW-DF2 that found a state over 0.1 eV lower (3% of a mean formation energy) in 6 of them, by at most 0.8 eV. The larger ones among them had had about 50 to 65 starts on PET-MAD, where later ones have 112."], "first_starts_that_became_something_else_on_PET-MAD": {"SiHI* + I*": 30, "SiI2* + H*": 9, "SiH* + 2 I*": 8, "SiI* + H* + I*": 2, "others": 1}, "formation_energy_eV": {"reaction": "2 HI(g) + SiH4(g) → SiHI2* + 2.5 H2(g)", "rev-vdW-DF2": -3.26, "r²SCAN+rVV10": -3.37, "optB88-vdW": -3.27, "RPBE": -2.13, "range": "1.24 eV, 41% of their mean size (0.11 eV without RPBE)", "signs": "agree"}, "in_rev-vdW-DF2": {"bonded": "Si to 2 Mo; H to 1 Mo", "bonds_to_the_slab_Å": {"Si2–Mo(s)": [2.44, 2.7], "H3–Mo(s)": [1.83]}, "own_bonds_Å": {"I1–Si2": 2.5, "Si2–H3": 1.64, "Si2–I4": 2.5}, "bader_charge_e": -0.35, "bader_charges_e": {"I1": -0.46, "Si2": 1.12, "H3": -0.55, "I4": -0.46}, "work_function_eV": {"clean": 4.92, "with_it": 5.17}, "d_band_centre_of_the_bonded_atoms_when_clean_eV": -0.32, "largest_move_of_a_slab_atom_Å": 0.2, "wavenumbers_cm-1": "19 26 31 58 66 116 239 331 393 461 1398 1456", "poses_and_their_eV_above_it_on_the_structures_mesh": [["Si to 2 Mo; H to 1 Mo", 0.0], ["Si to 1 Mo and 1 Si; I to 1 Mo", 0.52]], "structure_Å": "I1 0.00 0.00 2.80; Si2 -1.44 1.37 1.28; H3 -2.54 0.19 1.01; I4 -2.92 2.71 2.80; Mo(s) -0.69 2.18 -0.89; Mo(s) -2.59 0.13 -0.82"}, "run_times": ["a search for a fragment's poses with the learned potential PET-MAD (58 atoms): 479 s on 16 vCPUs (Intel Xeon).", "relaxations with a learned potential, and not DFT (58 atoms): 17 s on one shared H100.", "rev-vdW-DF2 relaxation of a slab, 3 runs (54 to 58 atoms): 20 to 102 s each on 16 vCPUs (AMD EPYC, Intel Xeon).", "rev-vdW-DF2 single point on a slab, with a search for lower electronic states, 3 runs (54 to 58 atoms): 14 to 152 s each on 16 vCPUs (AMD EPYC, Intel Xeon).", "r²SCAN+rVV10 single point on a slab, with a search for lower electronic states, 2 runs (54 to 58 atoms): 71 to 105 s each on 16 vCPUs (AMD EPYC, Intel Xeon).", "optB88-vdW single point on a slab, with a search for lower electronic states, 2 runs (54 to 58 atoms): 19 to 24 s each on 16 vCPUs (AMD EPYC).", "RPBE single point on a slab, with a search for lower electronic states, 2 runs (54 to 58 atoms): 16 to 19 s each on 16 vCPUs (AMD EPYC, Intel Xeon).", "rev-vdW-DF2 force constants of an adsorbate by finite differences in the DFT code (58 atoms): 468 s on 16 vCPUs (Intel Xeon)."]}